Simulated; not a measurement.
{"formula": "Cs2Sn2Se2S", "space_group": "C2/m", "property": "orbital make-up of the electronic states", "method": {"name": "r²SCAN+rVV10, with Löwdin's projections of the states", "program": "our DFT code", "known_error": "In our tests on 61 crystals, our DFT code and VASP agreed within 0.05 eV on a centre and 1 point on a share nine times in ten, but another choice of orbitals often changes a share by 10 to 60% of itself, and typically moves a centre by 0.1 eV, or by 0.3 for an early metal's d and 0.7 for a metal's p."}, "notes": ["Our DFT code projects the states on free atoms' orbitals, made orthogonal by Löwdin's method, and our own script averages over energy, so counts and shares are approximate.", "A shell's centre is the mean energy of the middle 80% of its filled states, over all its element's atoms, and its marks are the means around their 10% and 90% points. Its count includes its share of the bonds, so a formally empty shell has one too.", "Energies are from the valence-band top, and states are counted down to −17 eV. A shell may have gaps between its marks, so its centre is a mean and needn't be a level. Weight in a distant band can pull a mark far out, and the centre too.", "The shares of the highest filled and the lowest empty state are means over any states that are degenerate with them. Those within 0.3 eV can differ, since a flatter band nearby can outweigh that state.", "The rest of the states lies in shells that aren't named, such as most elements' outer s, or in no orbital, as between the atoms. Most metals' empty p shells aren't projected on, so their neighbours' counts and shares take in part of that weight.", "The empty d shell of Cs isn't projected on, so the other atoms' shares take in part of that weight.", "These states are calculated without spin–orbit coupling, which would split Cs 5p, Se 4p and Sn 5p."], "caution": "The crystal's structure or ground state is in some doubt; see the notes after the results.", "structure": {"cell": {"a": 13.968, "b": 4.073, "c": 10.198, "beta": 124.18}, "sites": [["Cs", "4i", 0.457, 0, 0.686], ["Sn", "4i", 0.2153, 0, 0.1093], ["Se", "4i", 0.1978, 0, 0.6748], ["S", "2a", 0, 0, 0]], "relaxed_in": "r²SCAN+rVV10", "starting_structure": "a calculated one from the Alexandria database"}, "values": {"filled_shells": {"Cs 5p": {"electrons_per_atom": 6.0, "centre_eV": -9.35, "lower_mark_eV": -9.7, "upper_mark_eV": -9.0}, "Sn 5s": {"electrons_per_atom": 1.7, "centre_eV": -6.62, "lower_mark_eV": -10.8, "upper_mark_eV": -1.4}, "Sn 5p": {"electrons_per_atom": 2.0, "centre_eV": null, "lower_mark_eV": null, "upper_mark_eV": -1.7}, "Se 4p": {"electrons_per_atom": 4.8, "centre_eV": -2.8, "lower_mark_eV": -5.4, "upper_mark_eV": -1.6}, "S 3p": {"electrons_per_atom": 4.9, "centre_eV": -2.79, "lower_mark_eV": -6.1, "upper_mark_eV": -1.6}}, "shares_within_0.3_eV_of_the_valence_band_top_percent": {"Se 4p": 42, "Sn 5s": 30, "Sn 5p": 12, "S 3p": 9, "the rest": 7}, "shares_within_0.3_eV_of_the_conduction_band_bottom_percent": {"Sn 5p": 61, "Se 4p": 15, "Sn 5s": 5, "S 3p": 1, "the rest": 18}, "shares_of_the_highest_filled_state_percent": {"Se 4p": 44, "Sn 5s": 32, "Sn 5p": 10, "S 3p": 10, "the rest": 4}, "shares_of_the_lowest_empty_state_percent": {"Sn 5p": 61, "Se 4p": 16, "Sn 5s": 6, "the rest": 18}}, "ground_state": {"method": "r²SCAN+rVV10", "program": "our DFT code", "energy_above_hull_meV_per_atom": 38, "magnetic_order": "none"}, "notes_on_the_results": {"notes": ["Part of Sn 5p lies far down, among the s bands, which pull its lower mark down to −12.3 eV, and can pull its centre too, which comes out at −4.41 eV, so neither is given as a value.", "The highest energy at which Cs 5p holds most of the states is −8.91 eV, and the next band begins 0.55 eV above that.", "The remaining notes are on the crystal's structure and ground state.", "At its size, the gap in r²SCAN+rVV10 is typically 20 to 40% too narrow, by our tests, and can be under half the real one."]}, "run_times": {"this_property": ["Our DFT code, r²SCAN+rVV10 single point with density of states (7 atoms, 8×8×8 k-mesh, 15×15×15 k-mesh for the density of states): 95 s on 16 vCPUs (Intel Xeon)."]}}